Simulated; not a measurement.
{"fragment": "Al(CH3CH(CH2)CH3)", "formula": "AlC4H9", "abbreviations": {"CH3CH(CH2)CH3": "isobutyl, C4H9"}, "face": "RhAl(110)", "about": "Part of a network of reactions for the thermal atomic layer deposition of RhAl on itself. The slab was cut from the crystal at rev-vdW-DF2's lattice (a = 2.990 Å), and is 6.4 Å thick, with its lowest 50% of atoms held and Al and Rh outermost. In rev-vdW-DF2 it had the lowest surface energy of 8 endings of 5 low-index faces that aren't polar, each in its smallest cell, at chemical potentials midway between those of the film's equilibria with its two neighbouring solids. In rev-vdW-DF2's tests of this slab with Cl, CO and an adatom, a finer k-mesh than the energies' moved an energy of adsorption by up to 0.04 eV (2.3%), a wider cell (where the site was the same) by 0.009 eV (0.5%), and more held layers by 0.06 eV (3.7%), where the percentages are of those energies' mean size.", "method": "Plane-wave PAW DFT. rev-vdW-DF2 made the structures and vibrations, from starts that learned potentials proposed, and r²SCAN+rVV10, optB88-vdW and RPBE are single points on those structures. optB88-vdW is close kin to rev-vdW-DF2, so their agreement shows little, and RPBE has no dispersion, so it binds large fragments too weakly. A star marks what is adsorbed. Each fragment is alone in its cell on a clean face, where a film that grows is crowded and rough. Energies are electronic, with no zero-point energy unless they say so. The slab is Al32Rh32, with its lowest 32 atoms held, in a cell of 1.01 nm² by 25 Å, with a dipole correction. Its k-mesh is 2×2 shifted for structures and 3×3 for energies, which are extrapolated from a Gaussian smearing of 0.2 eV. Each energy had a search for lower electronic states. rev-vdW-DF2's also tested for a magnet, and the other methods have spin only where it found one. Free molecules and solids were relaxed in rev-vdW-DF2 too, in cells and meshes of their own, and each method has one cutoff for them and the slab. Atoms count as bonded within 1.22 times the sum of their covalent radii plus 0.1 Å, and hollows of different stacking aren't told apart. Wavenumbers are with the slab held still, so by the reduced mass the stretch of a bond to one of its atoms is too low, by up to about half where that atom is much the lighter.", "search": "The learned potential PET-MAD relaxed 112 starts, which were made by docking it at random sites. It then tried 96 changes to the lowest. Another learned potential relaxed 144 more starts. DFT relaxed 4 of the proposed structures.", "known_errors": ["Against 9 binding energies of H, O and small molecules on Ru, Rh and Ir, derived from measurements, the mean absolute error was 0.33 eV (29% of the mean size) in rev-vdW-DF2, 0.49 (43%) in r²SCAN+rVV10, 0.33 (29%) in optB88-vdW and 0.29 (25%) in RPBE. In rev-vdW-DF2, all of them were too strong. RPBE's error is mostly that of NH₃ and two alkanes, which it binds too weakly or not at all. In rev-vdW-DF2, 7 differences between them of over 0.2 eV (0.61 on average) were 25% off, and 100% had the right sign. So rev-vdW-DF2 missed our pass mark (0.2 eV and 25%, with differences under 50% off and 85% right in sign). Trends between faces are barely tested. No measured case had a halogen, a precursor or a large ligand, or was on Mo or a compound.", "In all 26 whole reactions that were checked against tabulated enthalpies (of metal halides, carbonyls and RuO₄), all four methods put the way from the gaseous precursor to the film too far uphill, by a mean 1.6 to 1.9 eV a molecule (47% to 57% of the mean size). Their spread doesn't show this error, and how it's shared among the steps is unknown.", "A random 75 early fragments were searched again, about three times as hard and from another seed. In rev-vdW-DF2 that found a state over 0.1 eV lower (3% of a mean formation energy) in 6 of them, by at most 0.8 eV. The larger ones among them had had about 50 to 65 starts on PET-MAD, where later ones have 112."], "first_starts_that_became_something_else_on_PET-MAD": {"Al* + CH3CH(CH2)CH3*": 1}, "formation_energy_eV": {"reaction": "Al(solid) + 4 CH4(g) → Al(CH3CH(CH2)CH3)* + 3.5 H2(g)", "rev-vdW-DF2": 0.86, "r²SCAN+rVV10": 1.05, "optB88-vdW": 0.73, "RPBE": 1.92, "range": "1.19 eV, 104% of their mean size (0.32 eV without RPBE)", "signs": "agree"}, "in_rev-vdW-DF2": {"bonded": "Al to 2 Al and 2 Rh", "bonds_to_the_slab_Å": {"Al1–Rh(s)": [2.46, 2.46], "Al1–Al(s)": [2.91, 2.91]}, "own_bonds_Å": {"Al1–C2": 1.97, "C2–C5": 1.54, "C5–C7": 1.53, "C5–C11": 1.53}, "bader_charge_e": 1.05, "bader_charges_e": {"Al1": 1.75, "C2": -0.69, "C5": 0.09, "C7": 0.01, "C11": 0.02}, "work_function_eV": {"clean": 5.05, "with_it": 4.6}, "d_band_centre_of_the_bonded_atoms_when_clean_eV": -1.61, "largest_move_of_a_slab_atom_Å": 0.1, "wavenumbers_cm-1": "17 41 53 78 92 167 181 228 244 278 339 362 483 604 628 786 896 940 944 990 997 1151 1159 1176 1288 1315 1350 1365 1385 1428 1438 1446 1454 2876 2899 2901 2920 2941 2970 2980 2999 3001", "structure_Å": "Al1 0.00 0.00 1.86; C2 0.03 0.03 3.83; H3 0.35 1.04 4.12; H4 0.85 -0.65 4.15; C5 -1.29 -0.35 4.54; H6 -1.13 -0.23 5.63; C7 -2.42 0.59 4.13; H8 -2.66 0.47 3.05; H9 -2.16 1.64 4.30; H10 -3.35 0.37 4.68; C11 -1.66 -1.81 4.29; H12 -1.84 -1.99 3.21; H13 -2.58 -2.09 4.83; H14 -0.86 -2.49 4.61; Al(s) 1.79 -1.26 -0.06; Al(s) -1.77 1.26 -0.07; Rh(s) 0.85 1.20 -0.11; Rh(s) -0.84 -1.20 -0.11"}, "run_times": ["a search for a fragment's poses with the learned potential PET-MAD (78 atoms): 737 s on 16 vCPUs (Intel Xeon).", "relaxations with a learned potential, and not DFT (78 atoms): 62 s on one shared H100.", "rev-vdW-DF2 relaxation of a slab, 5 runs (64 to 78 atoms): 21 to 775 s each on 16 vCPUs (AMD EPYC, Intel Xeon).", "rev-vdW-DF2 single point on a slab, with a search for lower electronic states, 3 runs (64 to 78 atoms): 12 to 588 s each on 16 vCPUs (AMD EPYC, Intel Xeon).", "r²SCAN+rVV10 single point on a slab, with a search for lower electronic states, 2 runs (64 to 78 atoms): 72 to 175 s each on 16 vCPUs (AMD EPYC, Intel Xeon).", "optB88-vdW single point on a slab, with a search for lower electronic states, 2 runs (64 to 78 atoms): 21 to 45 s each on 16 vCPUs (AMD EPYC, Intel Xeon).", "RPBE single point on a slab, with a search for lower electronic states, 2 runs (64 to 78 atoms): 18 to 48 s each on 16 vCPUs (AMD EPYC).", "rev-vdW-DF2 force constants of an adsorbate by finite differences in the DFT code, 3 runs (78 atoms): 249 to 587 s each on 16 vCPUs (AMD EPYC, Intel Xeon)."]}